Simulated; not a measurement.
{"formula": "ErMnGe", "space_group": "Pnma", "property": "magnetic moments under pressure", "method": {"name": "r²SCAN, from cells of slightly less and more volume with the shape and atoms relaxed, at 0 K", "program": "our DFT code", "known_error": "In our tests of r²SCAN on three strongly magnetic metals, the net moment's fall with pressure was within 12% of the measured one in two of them, but three times too small in YFe₂, and in 29 crystals whose d ln m/d ln V was 1 or more, another meta-GGA found no magnetic order in half, and typically differed by a factor of two in the rest; none of those tests used our PAW files with 4f in the core."}, "notes": ["r²SCAN can give V, Cr or Mn moments that are too large, or that the real metal lacks, and may then make it far too soft. In one test, on ten metals in which a third or more of the atoms were of those elements and had at least 1 μB, three bulk moduli were 24 to 43% below the measured ones, and the rest within 18%.", "The remaining notes are on the crystal's structure and ground state.", "Er is calculated as trivalent, with its 4f electrons held in the core, so their moment and levels are left out. Its PAW file is pslibrary's, regenerated with an added f projector that was set by agreement with VASP.", "A non-collinear magnetic order, of which none was calculated, may be lower.", "r²SCAN can give a metal moments that are too large, or that the real one lacks, and can choose the wrong order.", "r²SCAN's large moments on Mn made several metals' volumes over 5% too large in our tests."], "structure": {"cell": {"a": 6.961, "b": 4.101, "c": 8.107}, "sites": [["Er", "4c", 0.0249, 0.25, 0.1814], ["Mn", "4c", 0.1418, 0.25, 0.5621], ["Ge", "4c", 0.2709, 0.25, 0.8802]], "relaxed_in": "r²SCAN", "starting_structure": "a measured one from the Crystallography Open Database"}, "values": {"log_moment_slope_with_log_volume": 0.61, "hydrostatic_bulk_modulus_GPa": 85.2}, "ground_state": {"method": "r²SCAN", "program": "our DFT code", "energy_above_hull_meV_per_atom": 0, "magnetic_order_without_4f_moments": "antiferromagnetic"}, "notes_on_the_results": {"notes": ["With 2% less and more volume (steps of 0.02 in ln V), and the shape and atoms relaxed, in the same magnetic order, the pressure changes by +1.77 and −1.63 GPa, which is a bulk modulus of 85.2 GPa. Each 1% of volume changes a by 0.30%, b by 0.27% and c by 0.43%.", "The integral of the spin density's size, which is 1.47 μB per atom, changes by −1.25% when squeezed and by +1.20% when stretched, so d ln m/d ln V is 0.61."]}, "run_times": {"this_property": ["Our DFT code, r²SCAN relaxation in a fixed cell, 6 runs (12 atoms, 360 k-points, spin-polarised): from 60 s (1 step) to 1.8 min (3 steps) on 16 vCPUs (AMD EPYC), summing to 8.2 min."]}}